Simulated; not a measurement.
{"formula": "C5H6O6U", "space_group": "P2_1/c", "property": "electric field gradients and quadrupole couplings", "method": {"name": "r²SCAN+rVV10", "program": "dft", "known_error": "In our tests on 74 crystals, 83 quadrupole couplings of various elements lay typically 10% from the measured ones, and within 25% four times in five, though small ones can be far off."}, "notes": ["The gradients are for atoms at rest. Vzz is the tensor's principal value of largest size. A coupling is the size of eQVzz/h, for the isotope's tabulated quadrupole moment Q (Stone, IAEA, INDC(NDS)-0833, 2021). A site's number counts its element's sites in the structure's order. The gradients are calculated with harder PAW data than usual, which can change the gradients at elements other than U by about a tenth.", "Spin–orbit coupling is left out, which can move the gradients at and beside U. In our tests it moved some heavy elements' by next to nothing, and Bi's in Bi₂Se₃ by over half.", "Our tests had no ²H. Where water or a CH₃, NH₃ or NH₄ group turns, a measured coupling is an average, and can be far smaller.", "The remaining notes are on the crystal's structure and ground state.", "Where empty 5f levels set the gap, that in r²SCAN+rVV10 can be far narrower than a hybrid functional's, and we haven't tested it against measurement.", "With spin–orbit coupling a gap in r²SCAN+rVV10 is usually too narrow, so it needn't be nearer the real one than the gap without."], "caution": "Some of these results are doubtful; see the notes after them.", "structure": {"cell": {"a": 5.912, "b": 9.172, "c": 13.87, "beta": 88.69}, "sites": [["U", "4e", 0.0822, 0.219, 0.0047], ["H", "4e", 0.1413, 0.6312, 0.7588], ["H", "4e", 0.2522, 0.1052, 0.7459], ["H", "4e", 0.2813, 0.5839, 0.2717], ["H", "4e", 0.3656, 0.0899, 0.3294], ["H", "4e", 0.3872, 0.6742, 0.6948], ["H", "4e", 0.42, 0.5869, 0.8721], ["C", "4e", 0.1834, 0.5315, 0.128], ["C", "4e", 0.2315, 0.0191, 0.1517], ["C", "4e", 0.298, 0.5832, 0.7296], ["C", "4e", 0.3128, 0.4996, 0.2175], ["C", "4e", 0.4354, 0.5162, 0.8093], ["O", "4e", 0.0671, 0.6464, 0.1225], ["O", "4e", 0.1128, 0.5293, 0.5813], ["O", "4e", 0.1678, 0.7404, 0.4241], ["O", "4e", 0.1992, 0.0591, 0.5591], ["O", "4e", 0.281, 0.1518, 0.1518], ["O", "4e", 0.3331, 0.1898, 0.9345]], "relaxed_in": "r²SCAN+rVV10", "starting_structure": "a measured one from the Crystallography Open Database"}, "values": {"sites": {"U": {"Vzz_1e21_V_per_m2": 104, "asymmetry": 0.03, "Vzz_axis": "towards a neighbouring O"}, "H1": {"Vzz_1e21_V_per_m2": 2.63, "asymmetry": 0.04, "isotope": "2H", "quadrupole_coupling_size_MHz": 0.182, "highest_NQR_line_MHz": 0.138}, "H2": {"Vzz_1e21_V_per_m2": 2.57, "asymmetry": 0.04, "isotope": "2H", "quadrupole_coupling_size_MHz": 0.178, "highest_NQR_line_MHz": 0.135}, "H3": {"Vzz_1e21_V_per_m2": 2.59, "asymmetry": 0.02, "isotope": "2H", "quadrupole_coupling_size_MHz": 0.179, "highest_NQR_line_MHz": 0.135}, "H4": {"Vzz_1e21_V_per_m2": 2.62, "asymmetry": 0.05, "isotope": "2H", "quadrupole_coupling_size_MHz": 0.181, "highest_NQR_line_MHz": 0.138}, "H5": {"Vzz_1e21_V_per_m2": 2.6, "asymmetry": 0.05, "isotope": "2H", "quadrupole_coupling_size_MHz": 0.179, "highest_NQR_line_MHz": 0.137}, "H6": {"Vzz_1e21_V_per_m2": 2.61, "asymmetry": 0.04, "isotope": "2H", "quadrupole_coupling_size_MHz": 0.18, "highest_NQR_line_MHz": 0.137}, "C1": {"Vzz_1e21_V_per_m2": 5.22, "asymmetry": 0.46}, "C2": {"Vzz_1e21_V_per_m2": 5.09, "asymmetry": 0.6}, "C3": {"Vzz_1e21_V_per_m2": 1.01, "asymmetry": 0.26}, "C4": {"Vzz_1e21_V_per_m2": -1.12, "asymmetry": 0.89}, "C5": {"Vzz_1e21_V_per_m2": -1.51, "asymmetry": 0.95}, "O1": {"Vzz_1e21_V_per_m2": -11.9, "asymmetry": 0.66, "isotope": "17O", "quadrupole_coupling_size_MHz": 7.37, "highest_NQR_line_MHz": 2.06}, "O2": {"Vzz_1e21_V_per_m2": 10.5, "asymmetry": 0.58, "isotope": "17O", "quadrupole_coupling_size_MHz": 6.49, "highest_NQR_line_MHz": 1.84}, "O3": {"Vzz_1e21_V_per_m2": -0.23, "asymmetry": 0.75, "isotope": "17O", "quadrupole_coupling_size_MHz": 0.142, "highest_NQR_line_MHz": 0.039}, "O4": {"Vzz_1e21_V_per_m2": -11.3, "asymmetry": 0.82, "isotope": "17O", "quadrupole_coupling_size_MHz": 7.02, "highest_NQR_line_MHz": 1.91}, "O5": {"Vzz_1e21_V_per_m2": -10.4, "asymmetry": 0.49, "isotope": "17O", "quadrupole_coupling_size_MHz": 6.43, "highest_NQR_line_MHz": 1.85}, "O6": {"Vzz_1e21_V_per_m2": 0.31, "asymmetry": 0.59, "isotope": "17O", "quadrupole_coupling_size_MHz": 0.192, "highest_NQR_line_MHz": 0.054}}}, "ground_state": {"method": "r²SCAN+rVV10", "program": "dft", "energy_above_hull_meV_per_atom": 128, "magnetic_order": "none"}, "notes_on_the_results": {"notes": ["Among the atoms of U, Vzz lies along 2 different directions.", "Where the asymmetry is near 1, Vzz's sign and axis say little.", "The remaining notes are on the crystal's structure and ground state.", "Its volume ends 5% smaller than in the measured structure from which it began. The calculation leaves out thermal and zero-point expansion.", "The ground state's band edges weren't searched for again with spin–orbit coupling, so its gap with that may be too wide."]}, "run_times": {"this_property": ["r²SCAN+rVV10 single point with electric field gradients (72 atoms, 48 k-points, 800 eV cutoff): 2.4 min on 16 vCPUs (AMD EPYC)."]}}